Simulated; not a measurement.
{"formula": "RbCdBr3", "space_group": "Pnma", "property": "Seebeck coefficient against doping and temperature", "of": {"carriers": "holes"}, "method": {"name": "Boltzmann equation at a constant relaxation time, on HSE06's bands with spin–orbit coupling, as our own script fitted them to its levels and r²SCAN's", "program": "The DFT code and BoltzTraP2 26.3.1", "known_error": "In our only tests with gaps over 1 eV in r²SCAN, on three oxides and TiCoSb, whose gaps reach 2.2 eV, it fell short of all 14 measured coefficients, typically by a third. Our checks add no k-points between the lines that a note describes, so a value can occasionally be off by several times what they show, above all where many bands cross near an edge, as in a supercell."}, "notes": ["Each mass is that of one parabolic band with as many holes and the same conductivity or Seebeck coefficient.", "The values without an axis are for grains of all orientations side by side.", "While one sign of carrier conducts, the coefficient depends on how the relaxation time changes with energy, and not on its length. The second set of values has scattering in proportion to the density of states, which in doped crystals missed measurements by more, nearly always falling short, and sometimes had the wrong sign.", "Doping only moves the Fermi level in the static crystal's bands, which is crude at 10²¹ per cm³. Phonon drag and polarons are left out, and whether the crystal can be so doped or so heated isn't calculated.", "The remaining notes are on the crystal's structure and ground state.", "The gap of a halide in r²SCAN+rVV10 is typically 25 to 35% too narrow, by our tests."], "caution": "Some of these results are doubtful; see the notes after them.", "values": {"net_doping_per_cm3": [1e+18, 1e+19, 1e+20, 1e+21], "seebeck_coefficient_microvolt_per_K": {"300 K": [680, 482, 290, 118], "600 K": [768, 569, 372, 180], "900 K": [808, 610, 411, 216]}, "seebeck_coefficient_with_scattering_by_density_of_states_microvolt_per_K": {"300 K": [583, 386, 197, 70], "600 K": [703, 505, 309, 131], "900 K": [761, 563, 366, 176]}, "seebeck_coefficient_by_axis_microvolt_per_K": {"a": {"300 K": [674, 476, 283, 110], "600 K": [756, 558, 360, 168], "900 K": [792, 594, 396, 198]}, "b": {"300 K": [688, 490, 297, 125], "600 K": [780, 582, 384, 194], "900 K": [823, 625, 427, 231]}, "c": {"300 K": [681, 484, 296, 128], "600 K": [null, null, null, null], "900 K": [null, null, null, null]}}, "conductivity_over_relaxation_time_1e18_per_ohm_m_s": {"300 K": [0.0097, 0.097, 0.93, 7.1], "600 K": [0.0063, 0.063, 0.62, 5.4], "900 K": [0.0047, 0.047, 0.47, 4.3]}, "conductivity_over_relaxation_time_by_axis_1e18_per_ohm_m_s": {"a": {"300 K": [0.016, 0.16, 1.5, 11], "600 K": [0.0095, 0.095, 0.93, 8.0], "900 K": [0.0067, 0.067, 0.66, 6.0]}, "b": {"300 K": [0.011, 0.11, 1.1, 8.4], "600 K": [0.0076, 0.076, 0.75, 6.8], "900 K": [0.0062, 0.062, 0.61, 5.8]}, "c": {"300 K": [0.0025, 0.025, 0.24, 1.9], "600 K": [null, null, null, null], "900 K": [null, null, null, null]}}, "fermi_level_below_the_valence_band_top_eV": {"300 K": [-0.14, -0.08, -0.02, 0.06], "600 K": [-0.35, -0.23, -0.11, 0.02], "900 K": [-0.58, -0.4, -0.22, -0.03]}, "conductivity_mass_in_electron_masses": {"300 K": [2.9, 2.9, 3.0, 3.9], "600 K": [4.5, 4.5, 4.6, 5.2], "900 K": [5.9, 6.0, 6.0, 6.5]}, "seebeck_mass_in_electron_masses": {"300 K": [4.2, 4.3, 4.4, 4.4], "600 K": [4.2, 4.2, 4.2, 4.0], "900 K": [3.8, 3.8, 3.8, 3.7]}, "highest_power_factor_over_relaxation_time_1e10_W_per_m_K2_s": {"300 K": 11, "600 K": 18, "900 K": 20}, "doping_at_that_power_factor_per_cm3": {"300 K": 5e+20, "600 K": 1e+21, "900 K": 1e+21}, "seebeck_coefficient_at_that_power_factor_microvolt_per_K": {"300 K": 170, "600 K": 180, "900 K": 216}, "gap_of_these_bands_eV": 4.01}, "structure": {"cell": {"a": 9.397, "b": 4.197, "c": 15.585}, "sites": [["Rb", "4c", 0.0719, 0.25, 0.1733], ["Cd", "4c", 0.3358, 0.25, 0.9433], ["Br", "4c", 0.2133, 0.25, 0.7893], ["Br", "4c", 0.3324, 0.25, 0.5047], ["Br", "4c", 0.4722, 0.25, 0.1031]], "relaxed_in": "r²SCAN+rVV10", "starting_structure": "a calculated one from the Materials Project"}, "ground_state": {"method": "r²SCAN+rVV10", "program": "dft", "energy_above_hull_meV_per_atom": 0, "magnetic_order": "none"}, "notes_on_the_results": {"notes": ["The bands are r²SCAN's, corrected by a fit to HSE06's own levels at 35 k-points. Near the edges the fit misses a point that is left out of it by about 4 meV, on average.", "The bands have a gap of 4.01 eV, against a gap of 3.45 eV in r²SCAN with spin–orbit coupling.", "The sums count the calculated bands' states within 1.2 eV of the band edges, with BoltzTraP2's limit on the Fermi function's argument (fd._FD_XMAX) set to 60. For the second set, our script finds the mean squared velocity at each energy in bins of 0.005 meV, on up to eight randomly shifted k-meshes.", "BoltzTraP2 interpolated the bands from 432 k-points that symmetry leaves distinct, and misses further points near the edges by about 2 meV. The crystal's lattice planes lie up to 15.6 Å apart, so each k-point near a band edge was put on a line of 16 across the zone, at right angles to those planes. As a check, the sums were repeated with lines of half as many, and with a Fourier series that is smoother from one line to the next, each time with other random shifts. That changes the given tables of Seebeck coefficients and conductivities by 5% or less, with a coefficient's size taken as at least 86 μV/K and at most 500. Any that it changes by over 5%, or doesn't give, is null, as is an axis's coefficient wherever its conductivity is. So is any mass or power factor that rests on one, or itself changes by over 10%, or whose best doping isn't settled.", "The highest power factor is sought among the dopings of 10¹⁷ to 10²¹ per cm³ that give the coefficient the carriers' own sign, and leave the Fermi level within 0.5 eV of the gap. At 600 and 900 K it is still rising at one of those limits.", "The remaining notes are on the crystal's structure and ground state.", "Learned potentials relaxed some other structures of this formula and put them higher, and DFT didn't calculate them, so one may still be lower."]}, "run_times": {"this_property": ["r²SCAN single point, 2 runs (20 atoms): 15 s (16 k-points) and 31 s (72 k-points) on 4 vCPUs (AMD EPYC).", "r²SCAN single point with band energies (20 atoms, 16 k-points, bands at 46 k-points): 13 s on 16 vCPUs (AMD EPYC).", "r²SCAN single point with band energies (20 atoms, 16 k-points, bands at 11 k-points): 23 s on 4 vCPUs (AMD EPYC).", "r²SCAN+SOC single point with band energies, 5 runs (20 atoms, 16 k-points): from 28 s (bands at 5 k-points) to 2.2 min (bands at 80 k-points) on 16 vCPUs (Intel Xeon), summing to 5.0 min.", "Gaussian-process model of a hybrid's correction to the bands, 3 runs: 1 to 2 s each on 4 vCPUs (Intel Xeon), summing to 5 s.", "HSE06+SOC single point with band energies, 4 runs (20 atoms, 8 k-points, light settings): from 2.1 min to 2.8 min (both of those: bands at 6 k-points) on 32 vCPUs (Intel Xeon), summing to 9.8 min.", "r²SCAN+SOC single point with band energies, 5 runs (20 atoms, 16 k-points): from 86 s (bands at 65 k-points) to 4.6 min (bands at 64 k-points) on 16 vCPUs (Intel Xeon), summing to 15 min.", "BoltzTraP2, band interpolation and Boltzmann transport, 3 runs (20 atoms, 25 bands): from 26 s (235 irreducible k-points) to 46 s (432 irreducible k-points) on 4 vCPUs (Intel Xeon), summing to 1.8 min.", "Together these used 11 vCPU-hours."]}}